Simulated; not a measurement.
{"property": "core-level binding energies and their shifts (XPS)", "surface": "bare NiAl(110)", "species": "XeF2 (xenon difluoride), after a reaction on the surface. It is split into Xe (with no bond to the surface) and 2 × F (bonded to the surface's Al). Within the adsorbate 2 Xe–F bonds opened.", "structure_from": "r²SCAN+rVV10 in our DFT code relaxed it, after a search with a learned potential. That search was for the whole adsorbate and met this product on the way, so other products may lie lower, and the barrier to it wasn't calculated. In that functional it lies at -6.42 eV from the clean slab and the free adsorbate.", "series": ["Core levels of the products of the adsorption of fluorinating gases on bare NiAl(110), changing the gas", "Core levels of the products of the adsorption of XeF2 on bare silicides and aluminides, changing the compound"], "slab": "The slab was cut from the bulk crystal, with 4 atomic layers. The lowest 2 are held at the bulk's places. Here its cell has 32 Ni, 32 Al, Xe and 2 F in all, on 0.92 nm², which makes 1.08 of the added species per nm².", "definition": "A binding energy is the energy that takes one electron out of that atom's core shell, with the other electrons relaxed and the nuclei held, as in the main line of an X-ray photoelectron spectrum (XPS). It counts from the Fermi level. For a shift from a gas, the clean face's work function is added. A shift is this line less the other, so that a positive one is a higher binding energy. Its initial-state part is the change in the depth of the shell's Kohn–Sham level without a hole, and its final-state part is the rest, which is negative where the hole is better screened. Satellites, multiplets and vibrations are left out.", "method": "Plane-wave PAW DFT in VASP 6.6.1, in r²SCAN, RPBE and PBEsol, all on that one structure, with a cutoff of 450 eV, real-space projectors, Gaussian smearing of 0.15 eV, a Γ-centred 3×3 mesh, and the Coulomb kernel cut off across the vacuum. The PAW files are Ni, Al_GW, Xe_GW and F. Each energy is the difference of two self-consistent total energies, with and without the hole (ΔSCF). The hole is spherical and has no spin, and the rest of the core is frozen. The runs have no spin. The electron goes to the Fermi level. Our own classical correction, for a charge and its mirror image with the calculated dipole, takes out the repulsion of the hole's periodic images. Charges are Bader's, from critic2, and count the hole's own. They're only a rough guide to a shift, since a hole makes its atom's basin swell, and the border between two atoms of one element moves easily. So a species' gain of Bader electrons overstates what the hole draws from the slab, most of all where its atom is bonded to the surface. A bond here is a distance within about 0.4 Å of the sum of two covalent radii.", "scale": "The calculation gives only differences, so each functional is made to match one measured line of each element, which no shift depends on: F 1s at 694.31 eV in HF gas (as given by Beach, 1985); Xe 3d5/2 at 676.7 eV in Xe gas (as given by Schippers et al., 2014); Al 2p3/2 at 72.7 eV from the Fermi level in aluminium (as given by Preobrajenski et al., 2021); Ni 2p3/2 at 852.8 eV from the Fermi level in NiAl (as given by Hsu et al., 1988).", "known_errors": "Our lab check was on faces of metals, clean and with atoms or small molecules. r²SCAN missed 19 measured shifts of the substrate's own top atoms by 0.07 eV on average, or 20% of their mean size (RPBE by 0.06 eV and PBEsol by 0.06 eV), and by 0.1 at most, and had the right sign in 15 of the 15 of 0.2 eV or more. It missed 34 binding energies by 0.20 eV on average, or 0.05% (RPBE by 0.26 eV and PBEsol by 0.27 eV), and by 0.7 at most. In a change of those from one species or surface to another it missed by 0.29 eV, or 23% of the changes' mean size. That met our own marks. It had no case like this one, with such a species on this sort of substrate, so these values' errors may be larger. The scale of Al is set in a metallic crystal, and carries over to other materials less well. On such scales r²SCAN's binding energies of gases were off from measurements by -0.1 to +0.1 eV for Sn, -1.2 to -0.3 eV for Ti, -1.1 to -0.3 eV for Cr, +0.3 to +0.4 eV for Fe and +0.2 to +0.9 eV for Co (at most 0.3%), and no other element was tested. A distance between such a line and another element's has that error too, and shifts between like compounds should be surer. On the molecules by which we chose the PAW files, r²SCAN's shifts differed on average from those of all-electron PySCF, whose whole core relaxes, by 0.03 eV for F (3%; 8 molecules; 0.01 eV in the final-state part alone), 0.04 eV for Xe (1%; 2 molecules; 0.05 eV in the final-state part alone), 0.15 eV for Al (6%; 6 molecules; 0.09 eV in the final-state part alone) and 0.08 eV for Ni (8%; 3 molecules; 0.23 eV in the final-state part alone). In tests on Al, Cu or Ru, a line moved by 0.02 eV on average and 0.07 at most with the holes twice as far apart, at the same coverage (6 holes, in PBEsol); by 0.01 eV on average and 0.02 at most with a finer k-mesh (6 holes, in PBEsol); by 0.04 eV on average and 0.14 at most with a cutoff of 600 eV and exact projectors (6 holes, in r²SCAN). At the top of a tall species the holes' distance moved one by 0.11 eV. No thicker slab of a metal was tested. No shift of a surface species from a free molecule was checked against measurements, and such a one also has the error of the face's vacuum level. The lines are for this coverage, and include the field of the species in the other cells. In three PBEsol tests outside metals, a quarter of the coverage moved a line by 0.14 to 0.37 eV, or 14 to 27% of the species' change to the vacuum level. A line also depends on its structure: bonds 0.02 Å shorter moved one molecule's Hf 4f by 0.22 eV.", "substrate": {"about": "Its own lines are of a hole in a supercell of 128 atoms of the bulk crystal, at the slab's calculated lattice. The scales' crystals have lattices of their own, so even a pure metal's line can differ a little from the one that sets its scale.", "binding_energy_eV": {"Ni 2p3/2": {"r²SCAN": 852.87, "RPBE": 852.87, "PBEsol": 852.87}, "Al 2p3/2": {"r²SCAN": 72.42, "RPBE": 72.48, "PBEsol": 72.46}}, "clean_face's_work_function_eV": {"r²SCAN": 4.83, "RPBE": 4.62, "PBEsol": 4.81}, "work_function_with_the_species_in_r²SCAN_eV": 4.84}, "lines": [{"line": "F 1s", "atom": "F1", "which_is": "F, bonded to 2 Al of the surface", "atoms_like_it_with_itself": 2, "bond_lengths_ang": {"surface Al": [1.87, 1.93]}, "height_over_the_clean_face's_outermost_heavy_atom_ang": 1.5, "binding_energy_eV": {"r²SCAN": 684.95, "RPBE": 684.88, "PBEsol": 684.96}, "shifts": [{"from": "free XeF2's F bonded to Xe", "eV": {"r²SCAN": -1.57, "RPBE": -1.78, "PBEsol": -1.69}, "initial-state_part_in_r²SCAN_eV": 0.87, "final-state_part_in_r²SCAN_eV": -2.44}], "in_r²SCAN": {"bader_charge_without_and_with_the_hole_e": [-0.94, -0.16], "species'_gain_of_bader_electrons_with_the_hole": 0.26, "correction_for_the_hole's_images_already_included_eV": -0.01}}, {"line": "Xe 3d5/2", "atom": "Xe2", "which_is": "Xe (which has no bond to the surface)", "atoms_like_it_with_itself": 1, "height_over_the_clean_face's_outermost_heavy_atom_ang": 3.8, "doubt": "With a hole in every cell the work function is under 2 eV, so the species probably draws too many electrons. In one such test, putting the holes twice as far apart cut those by 30%, and the line by 0.11 eV.", "binding_energy_eV": {"r²SCAN": 670.3, "RPBE": 670.41, "PBEsol": 670.22}, "shifts": [{"from": "free XeF2's Xe bonded to 2 F", "eV": {"r²SCAN": -4.49, "RPBE": -4.44, "PBEsol": -4.45}, "initial-state_part_in_r²SCAN_eV": -3.04, "final-state_part_in_r²SCAN_eV": -1.45}], "in_r²SCAN": {"bader_charge_without_and_with_the_hole_e": [0.0, 0.88], "species'_gain_of_bader_electrons_with_the_hole": 0.2, "correction_for_the_hole's_images_already_included_eV": -0.41}}, {"line": "Al 2p3/2", "atom": "Al3", "which_is": "surface Al bonded to 6 Ni and 2 Al, and to 2 F of the species", "atoms_like_it_with_itself": 1, "bond_lengths_ang": {"Ni": [2.58, 2.58, 2.59, 2.59, 2.65, 2.65], "Al": [2.81, 2.81], "species F": [1.87, 1.87]}, "height_over_the_clean_face's_outermost_heavy_atom_ang": 0.2, "binding_energy_eV": {"r²SCAN": 73.62, "RPBE": 73.62, "PBEsol": 73.55}, "shifts": [{"from": "the substrate's own line", "eV": {"r²SCAN": 1.2, "RPBE": 1.14, "PBEsol": 1.09}, "initial-state_part_in_r²SCAN_eV": 1.09, "final-state_part_in_r²SCAN_eV": 0.11}], "in_r²SCAN": {"bader_charge_without_and_with_the_hole_e": [1.98, 0.98], "correction_for_the_hole's_images_already_included_eV": 0.0}}, {"line": "Al 2p3/2", "atom": "Al4", "which_is": "surface Al bonded to 6 Ni and 4 Al, and to F of the species", "atoms_like_it_with_itself": 2, "bond_lengths_ang": {"Ni": [2.48, 2.48, 2.55, 2.57, 2.57, 2.67], "Al": [2.81, 2.91, 3.01, 3.02], "species F": [1.93]}, "height_over_the_clean_face's_outermost_heavy_atom_ang": 0.1, "binding_energy_eV": {"r²SCAN": 72.94, "RPBE": 72.96, "PBEsol": 72.95}, "shifts": [{"from": "the substrate's own line", "eV": {"r²SCAN": 0.51, "RPBE": 0.49, "PBEsol": 0.49}, "initial-state_part_in_r²SCAN_eV": 0.68, "final-state_part_in_r²SCAN_eV": -0.17}], "in_r²SCAN": {"bader_charge_without_and_with_the_hole_e": [1.72, 0.39], "correction_for_the_hole's_images_already_included_eV": 0.0}}], "agreement_of_the_functionals": {"shifts_whose_sign_they_agree_on": 4, "shifts_whose_sign_they_disagree_on": 0, "their_mean_span": "0.10 eV, or 5% of the shifts' mean size"}, "clean_face's_top_atoms'_binding_energies_in_r²SCAN_eV": ["Al bonded to 6 Ni and 4 Al, 0.0 Å deep: 72.25", "Al bonded to 8 Ni and 6 Al, 2.1 Å deep: 72.27"], "structure": {"about": "In Å, with z along the outward normal. The atoms with lines are numbered, and the rest of the species and the slab's nearest atoms follow.", "cell_ang": [[11.43, 0.0, 0.0], [-5.715, 8.082, 0.0], [0.0, 0.0, 20.0]], "atoms": ["F1 0.00 0.00 0.00", "Xe2 1.42 2.66 2.29", "Al3 1.41 0.00 -1.22", "Al4 4.22 0.00 -1.34", "F 2.82 0.03 0.00", "Al -1.40 0.01 -1.34", "Ni 5.66 1.99 -1.67", "Ni 5.66 -1.99 -1.66", "Ni 2.82 0.00 -3.47", "Ni 2.81 -2.11 -1.73", "Ni 2.81 2.12 -1.72", "Ni 0.01 -2.11 -1.73", "Ni 0.01 2.12 -1.73", "Ni 0.00 0.00 -3.47", "Ni 5.68 0.00 -3.57", "Al 7.12 0.00 -1.44", "Al 4.26 -2.01 -3.57", "Al 4.26 2.02 -3.57", "Al 1.41 -2.03 -3.59", "Al 1.41 2.04 -3.59"]}, "run_times": ["the ground state of a slab in VASP, in PBEsol and then RPBE and then r²SCAN (67 atoms): 923 s on 16 vCPUs (AMD EPYC).", "a core hole of a slab in VASP, in PBEsol and then RPBE and then r²SCAN, 4 runs (67 atoms): 743 to 1,263 s each on 16 vCPUs (AMD EPYC, Intel Xeon)."]}